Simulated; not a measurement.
{"material": "amorphous Ge₃₅Sb₂₆Se₃₉", "nominal_atomic_percent": {"Ge": 35.0, "Sb": 26.0, "Se": 39.0}, "how_its_cells_were_made": "A learned potential (a NEP) cooled 6 melts of about 100 atoms (starting temperature 1200 K) at 0.7 K/ps, under 0.3 GPa, and another, PET-MAD, annealed them. VASP, in r²SCAN+rVV10 without spin, then relaxed each glass's atoms and volume at 0 K. The melts were cooled under a load, which was chosen to bring six trial glasses near their measured densities. So fast a quench leaves more disorder than a real glass has, and the composition may really crystallise or unmix.", "cell": "Number 4 of 6. One cell's values scatter about the glass's.", "atoms_in_the_cell": {"Ge": 35, "Sb": 26, "Se": 39}, "structure": {"method": "A learned potential's quench, last relaxed in r²SCAN+rVV10 by our DFT code.", "cubic_cell_side_angstrom": 13.976, "positions_angstrom": {"Ge": [[5.44, 6.87, 0.06], [4.0, 9.28, 2.75], [6.94, 8.72, 0.68], [11.61, 1.38, 8.02], [2.18, 12.11, 13.24], [9.1, 5.53, 1.04], [10.59, 7.79, 5.8], [3.58, 8.43, 5.01], [6.79, 1.98, 8.04], [8.95, 13.85, 13.33], [12.96, 2.33, 11.48], [11.11, 5.85, 13.57], [2.65, 11.35, 2.39], [11.07, 12.39, 13.67], [0.7, 6.9, 8.89], [11.74, 9.98, 6.4], [7.59, 7.97, 7.66], [13.67, 9.23, 12.01], [3.52, 4.82, 12.09], [12.83, 7.72, 0.01], [3.28, 10.59, 6.22], [5.53, 0.64, 0.24], [12.85, 10.48, 8.73], [1.46, 0.2, 7.45], [2.53, 8.42, 12.04], [0.21, 0.84, 5.31], [1.11, 1.08, 11.4], [12.9, 10.89, 4.25], [12.39, 13.31, 4.44], [11.56, 10.66, 11.96], [4.29, 11.67, 10.08], [5.79, 0.93, 11.71], [10.69, 13.67, 6.22], [1.61, 2.19, 9.19], [8.36, 4.65, 6.59]], "Sb": [[6.88, 4.55, 13.82], [10.89, 5.39, 10.92], [4.03, 13.27, 5.97], [2.01, 10.93, 8.62], [12.27, 3.06, 2.73], [6.54, 13.24, 7.43], [3.58, 2.46, 5.06], [11.65, 6.32, 3.81], [2.53, 4.85, 6.33], [11.81, 9.17, 2.3], [9.92, 8.81, 12.83], [6.88, 11.16, 9.47], [8.6, 7.07, 10.96], [12.97, 5.2, 6.2], [12.65, 3.72, 13.9], [11.14, 0.44, 2.36], [0.75, 5.68, 0.38], [9.68, 4.26, 3.35], [9.22, 2.99, 11.18], [2.97, 0.04, 0.99], [1.08, 7.92, 4.25], [4.92, 6.32, 5.91], [4.03, 3.96, 2.62], [6.42, 2.57, 1.89], [6.03, 3.28, 10.37], [7.6, 12.54, 4.76]], "Se": [[1.37, 11.43, 4.61], [4.12, 0.08, 10.22], [5.79, 5.65, 3.55], [1.32, 5.37, 4.05], [5.35, 13.63, 3.74], [7.26, 13.06, 0.84], [9.31, 2.24, 13.79], [4.83, 7.06, 11.71], [1.03, 10.6, 0.72], [12.69, 8.14, 9.92], [9.25, 8.76, 9.11], [12.82, 13.84, 0.4], [3.5, 3.93, 9.63], [7.66, 10.06, 12.82], [13.97, 8.02, 6.62], [10.8, 6.03, 7.5], [9.75, 11.46, 6.6], [10.96, 11.59, 9.87], [2.29, 2.03, 13.21], [1.25, 5.88, 11.79], [5.73, 9.43, 7.84], [8.96, 0.73, 4.77], [10.28, 11.23, 1.68], [8.63, 7.68, 2.01], [8.23, 8.09, 5.4], [7.83, 13.72, 11.14], [9.11, 2.72, 8.07], [6.1, 10.24, 2.27], [6.26, 3.06, 6.02], [0.73, 12.7, 11.45], [7.12, 5.8, 8.52], [4.06, 10.82, 12.35], [13.55, 3.52, 9.39], [2.61, 8.45, 9.41], [3.41, 7.54, 1.17], [12.37, 2.53, 5.73], [13.39, 13.58, 8.51], [1.44, 1.78, 3.52], [10.99, 1.06, 10.89]]}}, "density": {"method": "The volume that VASP's r²SCAN+rVV10 gave after the learned potential's quench.", "known_error": "It was about 4% under the measured density in 32 chalcogenide glasses and films.", "g_per_cm3": 5.34}, "thermal_conductivity": {"method": "Calculated by the harmonic theory of Allen and Feldman, in r²SCAN+rVV10 without spin, by our plane-wave PAW DFT code. That relaxed the cell's atoms again at its volume, to 0.003 eV/Å, and found its force constants by perturbation theory, at 300 eV and Γ. They were interpolated to 4×4×4 wavevectors. The long-ranged forces of the Born charges are left out in this cell, where the filled and empty levels at that k-point, which may be a defect's, lie within 0.5 eV, and the levels there are smeared by 0.05 eV. A mode's diffusivity sums its couplings to the others by the heat flux, and we gave that sum's delta function a Gaussian's standard deviation of 0.38 meV, which is four spacings of the lower half of the modes. The modes have Bose–Einstein statistics, and the structure is frozen at every temperature. Anharmonicity, the long free paths of sound waves, any electrons' heat and a film's interfaces are left out.", "known_error": "It usually reads low, and it failed its check on changes. For about 35 chalcogenide glasses and films at room temperature, it gave a median of about 0.75 of the measured value, and 0.6 to 1.15 for eight in ten. Most bulk selenides read about 0.7, as did Ge₂Sb₂Te₅, the best-measured film, while one laboratory's films and two Te-rich glasses mostly read high. It followed the changes among bulk Ge–Ga–Se glasses, but among like tellurides it did worse than assuming none. Other temperatures are unchecked, and many such glasses soften or crystallise below 600 K.", "at_300_k_w_per_m_k": 0.191, "along_x_y_and_z_at_300_k_w_per_m_k": [0.186, 0.209, 0.177], "by_temperature_w_per_m_k": {"100 K": 0.174, "150 K": 0.184, "200 K": 0.188, "250 K": 0.19, "300 K": 0.191, "400 K": 0.192, "500 K": 0.192, "600 K": 0.192}}, "run_times": ["r²SCAN+rVV10 relaxation, perturbation theory and Allen–Feldman sums in our DFT code (100 atoms): 871 s on 16 vCPUs (AMD EPYC)."]}